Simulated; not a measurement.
{"formula": "YMgAu2Al2", "space_group": "P-3m1", "property": "optical response and colour of a metal", "method": {"name": "r²SCAN", "program": "dft", "known_error": "In our tests on 21 metals, its reflectance near 633 nm missed the measured one by 4 percentage points in the median, but by 19 to 28 in copper, TiN and AuAl₂, and in an earlier test by 38 in VN."}, "notes": ["The spectrum is that of independent particles, without local fields or spin–orbit coupling. The free electrons' damping isn't calculated, but taken as 0.1 eV. The transitions between bands are smeared by 0.1 eV, and their lifetimes, which would smooth peaks and dips, are left out.", "A reflectance is a flat surface's at normal incidence, and the colour is that of its mirror reflection in daylight. They and ε are means over polarisations. The film is free-standing and has that mean ε, and the sunlight is AM1.5G. The sphere is far smaller than the wavelength, and a value for a range is a mean over photon energy. The dip is the lowest clear local minimum from 390 to 750 nm, and its place is only rough.", "r²SCAN puts the filled d bands of Au too high, so any transitions from them begin too low, in a true metal by some tenths of an eV.", "The lowest plasmon is taken as the first energy at which ε₁ rises through zero with an ε₂ under 2, or under 5 if that zero is sharp. The strongest peak of energy loss can lie far higher. Over 8 eV ε₁ often grazes zero, so the plasmon can be many eV wide, and another zero could have counted. Its energy hasn't been tested against measurement."], "structure": {"cell": {"a": 4.424, "c": 6.861}, "sites": [["Y", "1a", 0, 0, 0], ["Mg", "1b", 0, 0, 0.5], ["Au", "2d", "1/3", "2/3", 0.2804], ["Al", "2d", "1/3", "2/3", 0.7038]], "relaxed_in": "r²SCAN", "starting_structure": "a calculated one from the Alexandria database"}, "values": {"unscreened_plasma_energy_of_free_electrons_eV": 5.59, "least_unscreened_plasma_energy_over_polarisations_eV": 4.62, "polarisation_of_plasmon_and_onset": "across c", "lowest_plasmon_eV": 13.67, "interband_onset_eV": null, "reflectance_percent": {"450 nm": 48, "550 nm": 40, "633 nm": 56, "650 nm": 60}, "permittivity_at_633_nm": {"ε1": -4.8, "ε2": 9.6}, "dip_in_reflectance": {"wavelength_nm": 550, "reflectance_percent": 40}, "interband_ε2": {"0.5 eV": 46, "0.75 eV": 38, "1 eV": 31, "1.25 eV": 20, "1.5 eV": 16, "2 eV": 8.9, "3 eV": 12, "5 eV": 7.3}, "plasmonic_quality_−ε1/ε2_at_633_nm": 0.5, "colour_CIELAB": {"L*": 72, "a*": 10, "b*": -5, "C*": 11}, "sunlight_absorbed_by_an_opaque_piece_percent": 38, "daylight_through_a_10_nm_film_percent": 40, "width_of_hyperbolic_range_eV": 0.0, "absorption_of_a_small_sphere_in_water_um2_per_um3": {"400 to 700 nm": 21, "700 to 1350 nm": 5.6}, "mean_interband_ε2_from_800_to_2500_nm": 29}, "ground_state": {"method": "r²SCAN", "program": "dft", "energy_above_hull_meV_per_atom": 21, "magnetic_order": "none"}, "notes_on_the_results": {"notes": ["The free electrons' plasma energy is 5.59 eV (6.0 across c and 4.6 along c). The plasmon is given for light polarised across c, where the crystal conducts best. That polarisation's ε₁ first rises through zero at 2.12 eV, but with an ε₂ of 7.2 that is too damped to count as a plasmon. The lowest zero that is sharp, or has little loss, is the plasmon at 13.67 eV.", "Up to 8 eV, the mean ε₂ of the transitions between bands has a local peak of 14 at 2.7 eV. For light polarised across c, the ε₂ of the transitions between bands is already over 1 at 0.3 eV, the lowest energy that is looked at, so no onset is given. A clear window, in which it stays under 1 just above the plasmon, is looked for only where the plasmon lies under 5 eV.", "Between 0.5 and 5 eV, a small sphere of it in water absorbs with its most prominent peak at 2.01 eV, where its cross-section for each volume is 27 μm² per μm³ and ε is −3.1 + 6.6i for the polarisation that absorbs most. By 5 eV that cross-section has risen further, to 73. The sphere's plasmon needs ε₁ near −3.5 and a small ε₂.", "From 2.12 eV to 2.53 eV, ε₁ is negative for one polarisation and positive for another, and that is the widest of several such stretches. But to count as hyperbolic it has to be larger in size than ε₂ in both, and no such range is 0.05 eV wide. Within that stretch it comes nearest at 2.21 eV, where ε is 1.9 + 8.4i across c and −2.5 + 11i along c."]}, "run_times": {"this_property": ["r²SCAN single point with independent-particle optics (6 atoms, 700 k-points, 74 bands, k·p interpolation between the k-points): 40 s on 4 vCPUs (AMD EPYC)."]}}